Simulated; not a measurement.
{"formula": "Zr2CS", "space_group": "P6_3/mmc", "property": "core-level shift in X-ray photoemission", "of": {"line": "S 2p", "reference": "2H-TaS₂, in space group 194"}, "method": {"name": "r²SCAN without spin–orbit coupling, with a core electron lifted to the Fermi level on one atom in a supercell of 72 atoms, and the valence electrons relaxed (ΔSCF). Our own script subtracts the reference crystal's result", "program": "VASP 6.6.1", "known_error": "In our tests on 43 lines of metals it missed the measured shifts by 0.3 eV on average, and Pd's and Pt's in intermetallics were about 0.6 too high."}, "notes": ["A positive shift is a higher binding energy than the reference's. The initial-state part is from the level's depth in the ground state, and the screening part is positive where the hole is screened less well than in the reference. Satellites, vibrations and surfaces are left out.", "The level's depth is from the crystal's own cell, and the screening part from two runs of the supercell with the same settings, with the hole and without. There the hole's atom is a species of its own, and the others may have softer PAW files.", "The reference was calculated at its measured structure."], "values": {"binding_energy_from_the_fermi_level_eV": 162.64, "binding_energy_shift_eV": 1.83, "initial_state_part_eV": 1.54, "screening_part_eV": 0.3, "counted_from": "the Fermi level", "reference_counted_from": "the Fermi level"}, "structure": {"cell": {"a": 3.427, "c": 12.2}, "sites": [["Zr", "4f", "1/3", "2/3", 0.6003], ["C", "2a", 0, 0, 0], ["S", "2c", "1/3", "2/3", 0.25]], "relaxed_in": "r²SCAN", "starting_structure": "a measured one from the Crystallography Open Database"}, "ground_state": {"method": "r²SCAN", "program": "our DFT code", "energy_above_hull_meV_per_atom": 0, "magnetic_order": "none"}, "run_times": {"this_property": ["VASP, r²SCAN ground state with its core levels, 2 runs (900 k-points): 26 s (6 atoms) and 92 s (8 atoms) on 16 vCPUs.", "VASP, r²SCAN ΔSCF core-level binding energy from a ground state and a core-hole run, 2 runs: 9.7 min (72 atoms, 3×3×3 k-mesh) and 13 min (54 atoms, 48 k-points) on 16 vCPUs.", "Together these used 6.7 vCPU-hours.", "Its runs, timed or not, include those on its reference."]}}